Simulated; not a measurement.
{"formula": "Gd2SiI2", "space_group": "P-3m1", "property": "Mössbauer parameters", "of": {"nucleus": "155Gd"}, "method": {"name": "r²SCAN+rVV10", "program": "dft", "known_error": "In our tests its isomer shifts missed 17 measured ones by 0.02 mm/s on average, of a range of 0.7."}, "notes": ["The parameters are for atoms at rest. Velocities are for the γ ray of 86.5 keV. The coupling is eQVzz, for the ground level's tabulated quadrupole moment Q of +1270 mb (Stone, IAEA, INDC(NDS)-0833, 2021).", "The isomer shift is against a source in SmPd₃, from the density at the nucleus by a straight line that is fitted to the measured shifts of 17 sites. Thirteen of those sites are in closely related silicides, and none is in an oxide. In our tests on three metals, Vzz was 0.4 to 1.6 times the measured one.", "Spin–orbit coupling is left out, which can move the gradients at and beside Gd and I. In our tests it moved some heavy elements' by next to nothing, and Bi's in Bi₂Se₃ by over half.", "The gradients are those of the magnetic state, whose order, uneven filling of the orbitals or slight distortion can give a site a gradient or an asymmetry that the structure's symmetry forbids.", "The remaining notes are on the crystal's structure and ground state.", "r²SCAN+rVV10 can choose the wrong magnetic order, or give one to a crystal that really has none."], "caution": "The crystal's structure or ground state is in some doubt; see the notes after the results.", "values": {"sites": {"Gd": {"isomer_shift_mm_per_s": 0.51, "quadrupole_coupling_mm_per_s": 0.06, "Vzz_1e21_V_per_m2": 0.132, "asymmetry": 0.7, "Vzz_axis": "at right angles to c"}}}, "structure": {"cell": {"a": 4.239, "c": 10.657}, "sites": [["Gd", "2d", "1/3", "2/3", 0.1482], ["Si", "1a", 0, 0, 0], ["I", "2d", "1/3", "2/3", 0.6627]], "relaxed_in": "r²SCAN+rVV10", "starting_structure": "a calculated one from the Open Quantum Materials Database"}, "ground_state": {"method": "r²SCAN+rVV10", "program": "dft", "energy_above_hull_meV_per_atom": 0, "magnetic_order": "antiferromagnetic"}, "notes_on_the_results": {"notes": ["No hyperfine field is given, since in our tests at Eu and Gd its contact part was 3 to 8 times the whole measured field.", "The remaining notes are on the crystal's structure and ground state.", "In r²SCAN+rVV10, a gap as narrow as this crystal's is often half the real one, or less."]}, "run_times": {"this_property": ["r²SCAN+rVV10 single point with electric field gradients (10 atoms, 288 k-points, spin-polarised): 95 s on 16 vCPUs (Intel Xeon)."]}}